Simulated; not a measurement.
{"title": "Cl₂ breaking the Si–Ge back bond of (*Ge)₂SiCl₂, on Si(100)-(2×1), with one Cl on each dimer atom (after 1 Cl₂)", "sort": "cleavage of a back bond", "process": "chemical etching, by neutral molecules or atoms in a vacuum, with no ions, light or solvent", "equation": "(*Ge)₂SiCl₂ + Cl₂(g) → (*Ge)SiCl₃ + *GeCl", "notation": "A star marks an atom that is bound to the rest of the solid, a dot a dangling bond, and (g) one molecule or atom in the gas.", "surface": "Si(100)-(2×1), with one Cl on each dimer atom. Ge took the place of two of the Si atoms that bind the reacting atom to the solid. The surface had already been through (*Ge)₂(*SiCl)SiCl + Cl₂(g) → (*Ge)₂SiCl₂ + *SiCl₂. Each earlier step gave the lowest such product that a search found, whatever its barrier.", "molecules": ["Cl₂, chlorine"], "series": [{"series": "A molecule breaks one of a surface atom's bonds (the proton's relay: none; the surface: Si(100)-(2×1), with one Cl on each dimer atom; the site: 1; the bond: to *Ge (a back bond); the atom's end groups: Cl₂; the atom's bonds to the solid: 2; the earlier steps: 1 × Cl₂; the atom's replaced neighbours: 2 Ge)", "what_changes": "the etchant", "here": "Cl₂"}, {"series": "A molecule breaks one of a surface atom's bonds (the etchant: Cl₂; the proton's relay: none; the surface: Si(100)-(2×1), with one Cl on each dimer atom; the site: 1; the atom's end groups: Cl₂; the atom's bonds to the solid: 2; the earlier steps: 1 × Cl₂; the kind of bond: one to the solid)", "what_changes": "the atom's replaced neighbours, and where an atom has unlike bonds the one that breaks", "here": "2 Ge, bond to *Ge (a back bond)"}, {"series": "A molecule breaks one of a surface atom's bonds (the etchant: Cl₂; the proton's relay: none; the surface: Si(100)-(2×1), with one Cl on each dimer atom; the site: 1; the atom's end groups at first: Cl; the atom's replaced neighbours: 2 Ge; the kind of bond: one to the solid; the earlier steps' gas: Cl₂)", "what_changes": "the number of earlier steps on that atom, and where an atom has unlike bonds the one that breaks", "here": "1, (*Ge)₂SiCl₂, bond to *Ge (a back bond)"}, {"series": "A molecule breaks one of a surface atom's bonds (the etchant: X₂; the proton's relay: none; the surface: Si(100)-(2×1), with one X on each dimer atom; the site: 1; the bond: to *Ge (a back bond); the atom's end groups: X₂; the atom's bonds to the solid: 2; the earlier steps: 1 × X₂; the atom's replaced neighbours: 2 Ge)", "what_changes": "the halogen X", "here": "Cl"}], "method": {"slab": "The slab was cut from the bulk crystal, with 7 atomic layers and an H-capped back. The lowest 2 layers and their H are held. For this record DFT relaxed all but the 32 held atoms of the slab's 82 (Ge₂Si₅₄H₁₆Cl₁₀), in a periodic cell of 10.87 by 10.87 Å at 90° (1.18 nm²) that is 27.5 Å high.", "dft": "Plane-wave PAW DFT, with a cutoff of 510 eV (around which the plane waves fade out), a 2×2 mesh of k-points shifted from Γ by 0.5 and 0.5 of a step, Gaussian smearing of 0.01 eV and a dipole correction. Each gas is one molecule in a box, at the same cutoff. Structures were converged on r²SCAN+rVV10's own forces, to 0.03 eV/Å unless a doubt says otherwise, by our optimiser, in which a learned potential only chooses the next point. Each energy is then a single point with a search for lower electronic states, magnetic ones included. The values in HSE06-D3(BJ), rev-vdW-DF2, RPBE and ωB97M-V are such single points on r²SCAN+rVV10's structures, and not those methods' own minima or saddles. RPBE has no dispersion term, so can put a state that dispersion binds, as it does a large adsorbed molecule, far too high.", "search": "Paths were searched with the potential PET-MAD (PET-MAD-S 1.6, learned from r²SCAN without spin), with D3(BJ) added. From 2 choices of reacting atoms it relaxed 104 poses with the bonds half made, tried to climb from 10 of them to saddles, and drove the bonds from 26 other starts, and found 7 paths, repeats included. One of the lowest paths was then tried in DFT. Each saddle has a negative curvature in DFT, and was followed down on both sides. A lower path, or another reaction altogether, may exist. Any barrier between the gas and the path's start wasn't searched for in DFT. Beside those counts, a second search from 27 new starts, with another learned potential, offered DFT no further path. Paths that begin after some other reaction were refused. That was so for 3 of the first search's tries, so another reaction may come first. The lowest product was also sought by a second search, from new starts.", "clusters": "A value “on a cluster” is the slab's in ωB97M-V, plus the named method's less ωB97M-V's on H12Cl4Ge2Si4, which is cut from each structure around the reacting atoms, with H on its 12 cut bonds. A gas is its own cluster. Those runs are the DFT code's, all-electron and scalar-relativistic, with the functionals in x2c-TZVPPall with added diffuse functions, and with no counterpoise correction. CCSD(T) is on restricted Hartree–Fock orbitals, with a frozen core and frozen natural orbitals, in x2c-TZVPPall, and MP2 adds the step to x2c-QZVPPall with diffuse functions, without extrapolating. Whatever the cluster leaves out, such as most of a molecule's binding by dispersion, stays the hybrid's. As a test of the cut, the change from r²SCAN+rVV10 to ωB97M-V in the barrier differs by 0.10 eV between cluster and slab, or 19% of that value.", "zero_point_terms": "They are harmonic, from the vibrations of 10 atoms at and around the reacting bonds, with all the others held.", "warnings": "The optimiser's points go through the program's interface for dynamics, which can warn of a trajectory's energy whenever the search jumps to an unrelated structure. A real change of electronic state at a given structure shows against its single point, and is then listed as a doubt."}, "known_errors": ["Where 17 saddles from the same search were set against experiments, mostly for small molecules on silicon and metals, r²SCAN+rVV10's energy from the gas was off by 0.38 eV on average (70% of their mean size), and too low in 16. Against seven measured activation energies of eliminations from silanes, halodisilanes and germanes in the gas, r²SCAN+rVV10 with zero-point terms was off by 0.18 eV on average (8%), and missed our mark on the changes between like reactions (0.28 eV off, or about 100% of their mean size). On those molecules ωB97M-V (7%) and CCSD(T) (5%) met our marks. The highest step of one atom's removal didn't predict the measured activation energies of eight whole etches of Si and SiO₂, and missed our mark. Three of those, all by halogens or their atoms, had a stage for which no path to a stable product was found, and the other five were off by 0.8 eV on average (about 80%).", "In a random 44 steps with a whole barrier, a harder search from another seed moved that by a mean 0.04 eV (3%), and lowered no highest saddle by over 0.05 eV, but in two it found only a barrier 0.3 or 0.5 eV (5 or 48%) higher. Of eight with a partial or stray path, it lowered one by 1.05 eV (75% of those barriers' mean). Of 11 with no barrier, it gave a saddle in one. ", "Energies are electronic ones, extrapolated to no smearing, with no zero-point, thermal or entropy terms and no spin–orbit coupling. They hold for this slab and coverage, and the slab's size wasn't varied for this case.", "A surface that earlier steps prepared may not be in its lowest form. "], "doubts": ["In this step both of the molecule's halves form new bonds. A step in which one atom is taken and the rest escapes as a radical wasn't searched, and may be easier.", "Some of these results are doubtful; see the notes after them."], "reacting_bonds": {"mechanism_searched": "The reacting Si atom gains Cl, and the Ge atom from which it parts gains Cl.", "site_and_mechanism": "directly", "bonds_to_form": ["Si49–Cl83", "Ge48–Cl84"], "bonds_to_break": ["Cl83–Cl84", "Si49–Ge48"]}, "outcome": "One saddle was found on the path.", "values": [{"quantity": "barrier", "definition": "The energy of the saddle less that of the path's start.", "eV": {"r²SCAN+rVV10": 0.53, "CCSD(T) on a cluster": 0.62, "HSE06-D3(BJ)": 0.59, "rev-vdW-DF2": 0.49, "RPBE": 1.12, "ωB97M-V": 0.61}, "agreement": "The slab's 4 methods with dispersion span 0.12 eV, or 23% of r²SCAN+rVV10's value.", "zero_point_term_to_add_eV": {"r²SCAN+rVV10": 0.0}}, {"quantity": "saddle's energy from the gas", "definition": "The energy of the saddle less that of the reactants apart. It's negative where the saddle lies below the gas's level.", "eV": {"r²SCAN+rVV10": 0.36, "CCSD(T) on a cluster": 0.44, "HSE06-D3(BJ)": 0.41, "rev-vdW-DF2": 0.34, "RPBE": 1.23, "ωB97M-V": 0.42}, "agreement": "The slab's 4 methods with dispersion agree on the sign, and span 0.08 eV, or 22% of r²SCAN+rVV10's value. RPBE, without dispersion, has the same sign as r²SCAN+rVV10.", "zero_point_term_to_add_eV": {"r²SCAN+rVV10": 0.01}}, {"quantity": "reverse barrier", "definition": "The energy of the saddle less that of the path's end.", "eV": {"r²SCAN+rVV10": 2.95, "CCSD(T) on a cluster": 2.94, "HSE06-D3(BJ)": 2.87, "rev-vdW-DF2": 2.69, "RPBE": 2.6, "ωB97M-V": 3.07}, "agreement": "The slab's 4 methods with dispersion span 0.38 eV, or 13% of r²SCAN+rVV10's value.", "zero_point_term_to_add_eV": {"r²SCAN+rVV10": -0.03}}, {"quantity": "largest rise", "definition": "Each method's own largest rise from one state to a later one, between the reactants and the products, among the states that it calculated. In r²SCAN+rVV10 it's from the path's start to the saddle.", "eV": {"r²SCAN+rVV10": 0.53, "CCSD(T) on a cluster": 0.62, "HSE06-D3(BJ)": 0.59, "rev-vdW-DF2": 0.49, "RPBE": 1.23, "ωB97M-V": 0.61}, "agreement": "The slab's 4 methods with dispersion span 0.12 eV, or 23% of r²SCAN+rVV10's value.", "zero_point_term_to_add_eV": {"r²SCAN+rVV10": 0.0}}, {"quantity": "adsorption energy", "definition": "The energy of the path's start less that of the reactants apart. It's negative where the gas binds, before it reacts. Only places near the reacting sites were searched.", "eV": {"r²SCAN+rVV10": -0.17, "CCSD(T) on a cluster": -0.18, "HSE06-D3(BJ)": -0.19, "rev-vdW-DF2": -0.15, "RPBE": 0.11, "ωB97M-V": -0.18}, "agreement": "The slab's 4 methods with dispersion agree on the sign, and span 0.04 eV, or 24% of r²SCAN+rVV10's value. RPBE, without dispersion, has the opposite sign to r²SCAN+rVV10.", "zero_point_term_to_add_eV": {"r²SCAN+rVV10": 0.01}}, {"quantity": "reaction energy", "definition": "The energy of the path's end less that of the reactants apart. It's negative where the step releases energy. The product is the minimum in which this path ends, and may not be the lowest.", "eV": {"r²SCAN+rVV10": -2.59, "CCSD(T) on a cluster": -2.5, "HSE06-D3(BJ)": -2.46, "rev-vdW-DF2": -2.36, "RPBE": -1.37, "ωB97M-V": -2.65}, "agreement": "The slab's 4 methods with dispersion agree on the sign, and span 0.29 eV, or 11% of r²SCAN+rVV10's value. RPBE, without dispersion, has the same sign as r²SCAN+rVV10.", "zero_point_term_to_add_eV": {"r²SCAN+rVV10": 0.04}}], "rate_constants": {"about": "log₁₀ of rates in s⁻¹ over one saddle at one site, by harmonic transition-state theory. Each takes its method's energies, and r²SCAN+rVV10's quantum vibrations of the atoms that the zero-point terms cover, with those under 50 cm⁻¹ raised to that. The spread is that of the methods with dispersion. It isn't the whole error, since tunnelling, other paths, anharmonic motion and the other atoms' entropy are left out. None is given where a barrier is too low for the theory, or from a molecule that the method binds by under 3kT. They haven't been checked against measurements, and aren't rates of growth or etching.", "tables": [{"of": "From the gas over the saddle. It's for a free site and an ideal gas at 1 Torr, and holds while adsorbed molecules mostly desorb again. None is given where they would mostly fill the site.", "rates": [{"celsius": 25, "log10_per_second": {"r²SCAN+rVV10": -4.6, "CCSD(T) on a cluster": -5.9, "HSE06-D3(BJ)": -5.3, "rev-vdW-DF2": -4.2, "RPBE": -19.3, "ωB97M-V": -5.6}, "spread_in_decades": 1.7}, {"celsius": 250, "log10_per_second": {"r²SCAN+rVV10": -1.6, "CCSD(T) on a cluster": -2.4, "HSE06-D3(BJ)": -2.0, "rev-vdW-DF2": -1.4, "RPBE": -10.0, "ωB97M-V": -2.2}, "spread_in_decades": 1.0}, {"celsius": 600, "log10_per_second": {"r²SCAN+rVV10": 0.1, "CCSD(T) on a cluster": -0.3, "HSE06-D3(BJ)": -0.1, "rev-vdW-DF2": 0.2, "RPBE": -4.9, "ωB97M-V": -0.3}, "spread_in_decades": 0.5}]}, {"of": "From the path's start over the saddle. The molecule can desorb instead, so this doesn't rank gases by how readily they react.", "rates": [{"celsius": 25, "log10_per_second": {"r²SCAN+rVV10": 2.4, "CCSD(T) on a cluster": 0.8, "HSE06-D3(BJ)": 1.3, "rev-vdW-DF2": 3.1, "RPBE": null, "ωB97M-V": 1.1}, "spread_in_decades": 2.3}, {"celsius": 250, "log10_per_second": {"r²SCAN+rVV10": 6.2, "CCSD(T) on a cluster": 5.3, "HSE06-D3(BJ)": 5.6, "rev-vdW-DF2": 6.6, "RPBE": null, "ωB97M-V": 5.5}, "spread_in_decades": 1.3}]}, {"of": "Backwards from the path's end over the saddle.", "rates": [{"celsius": 25, "log10_per_second": {"r²SCAN+rVV10": -36.3, "CCSD(T) on a cluster": -36.1, "HSE06-D3(BJ)": -35.0, "rev-vdW-DF2": -32.0, "RPBE": -30.5, "ωB97M-V": -38.4}, "spread_in_decades": 6.4}, {"celsius": 250, "log10_per_second": {"r²SCAN+rVV10": -14.9, "CCSD(T) on a cluster": -14.8, "HSE06-D3(BJ)": -14.2, "rev-vdW-DF2": -12.5, "RPBE": -11.6, "ωB97M-V": -16.1}, "spread_in_decades": 3.6}, {"celsius": 600, "log10_per_second": {"r²SCAN+rVV10": -3.5, "CCSD(T) on a cluster": -3.5, "HSE06-D3(BJ)": -3.1, "rev-vdW-DF2": -2.1, "RPBE": -1.6, "ωB97M-V": -4.3}, "spread_in_decades": 2.2}]}]}, "notes": ["A separate search over sites and conformers found no product of this equation alone that lies more than 0.05 eV below this path's."], "states": {"about": "All of these are r²SCAN+rVV10's, unless a key names another method. An atom's number is its place in the cell, and a bonded neighbour is any atom within about 1.3 times the sum of the covalent radii, which at a saddle can be a mere contact. Energies count from the surface before the step, with any arriving gas far away. An imaginary wavenumber is from DFT's curvature along a direction that the optimiser's model gave, so its size is a lower limit. Bader's charges are left out where their basins were doubtful, and on a slab with covalent bonds between like atoms, where their signs can mislead. Löwdin's are on another scale, and are too positive by the electrons that their orbitals miss, as their mean shows. A slab's gap and edges are those of the whole thin slab at its k-points, surface states and underside included, so they aren't the material's own. Those points omit Γ, so they can overstate even the slab's gap, and serve only to compare states. Where a molecule has no bound empty level, its LUMO is a state of its box. The dipole is the whole cell's, and is positive where its positive end is on top.", "in_order": [{"state": "the surface before the step", "is": "a minimum", "lengths_Å": {"Si49–Ge48": 2.45}, "bonded_neighbours_Å": {"Ge48": "Si36 2.38, Si56 2.41, Si49 2.45, Si33 2.47", "Si49": "Cl73 2.04, Cl81 2.12, Ge41 2.37, Ge48 2.45"}, "loewdin_charges_e": {"Ge48": -0.11, "Si49": 0.68, "mean of all atoms": 0.04}, "gap_eV": {"r²SCAN+rVV10": 1.59, "HSE06-D3(BJ)": 2.03}, "band_edges_from_the_vacuum_eV": {"r²SCAN+rVV10": {"highest_filled": -6.12, "lowest_empty": -4.53}, "HSE06-D3(BJ)": {"highest_filled": -6.45, "lowest_empty": -4.42}}, "dipole_e_Å": -0.62}, {"state": "the arriving gas", "is": "a molecule of Cl₂", "lengths_Å": {"Cl83–Cl84": 1.99}, "bonded_neighbours_Å": {"Cl83": "Cl84 1.99", "Cl84": "Cl83 1.99"}, "loewdin_charges_e": {"Cl83": 0.05, "Cl84": 0.05, "mean of all atoms": 0.05}, "homo_lumo_gap_eV": {"r²SCAN+rVV10": 3.47, "HSE06-D3(BJ)": 4.75}}, {"state": "the path's start", "is": "a minimum", "energy_eV": -0.17, "lengths_Å": {"Si49–Cl83": 6.65, "Ge48–Cl84": 6.09, "Cl83–Cl84": 1.99, "Si49–Ge48": 2.46}, "bonded_neighbours_Å": {"Ge48": "Si36 2.38, Si56 2.41, Si49 2.46, Si33 2.47", "Si49": "Cl73 2.03, Cl81 2.12, Ge41 2.37, Ge48 2.46", "Cl83": "Cl84 1.99", "Cl84": "Cl83 1.99"}, "loewdin_charges_e": {"Ge48": -0.11, "Si49": 0.67, "Cl83": 0.05, "Cl84": 0.05, "mean of all atoms": 0.04}, "gap_eV": {"r²SCAN+rVV10": 1.59, "HSE06-D3(BJ)": 2.03}, "dipole_e_Å": -0.62}, {"state": "the saddle", "is": "a saddle", "energy_eV": 0.36, "lengths_Å": {"Si49–Cl83": 4.57, "Ge48–Cl84": 3.11, "Cl83–Cl84": 2.03, "Si49–Ge48": 2.58}, "angles_deg": {"Cl84–Cl83–Si49": 26, "Ge48–Si49–Cl83": 87, "Cl83–Cl84–Ge48": 173, "Si49–Ge48–Cl84": 60}, "imaginary_wavenumber_per_cm": 38, "bonded_neighbours_Å": {"Ge48": "Si56 2.46, Si33 2.48, Si36 2.49, Si49 2.58", "Si49": "Cl73 2.05, Cl81 2.08, Ge41 2.34, Ge48 2.58", "Cl83": "Cl84 2.03", "Cl84": "Cl83 2.03"}, "loewdin_charges_e": {"Ge48": -0.1, "Si49": 0.66, "Cl83": 0.01, "Cl84": 0.06, "mean of all atoms": 0.04}, "gap_eV": {"r²SCAN+rVV10": 1.28, "HSE06-D3(BJ)": 1.87}, "dipole_e_Å": -0.6}, {"state": "the path's end", "is": "a minimum", "energy_eV": -2.59, "lengths_Å": {"Si49–Cl83": 2.07, "Ge48–Cl84": 2.26, "Cl83–Cl84": 3.11, "Si49–Ge48": 4.43}, "bonded_neighbours_Å": {"Ge48": "Cl84 2.26, Si33 2.36, Si56 2.37, Si36 2.41", "Si49": "Cl73 2.06, Cl83 2.07, Cl81 2.08, Ge41 2.53", "Cl83": "Si49 2.07", "Cl84": "Ge48 2.26"}, "loewdin_charges_e": {"Ge48": 0.17, "Si49": 0.87, "Cl83": -0.21, "Cl84": -0.2, "mean of all atoms": 0.04}, "gap_eV": {"r²SCAN+rVV10": 1.63, "HSE06-D3(BJ)": 2.08}, "dipole_e_Å": -0.75}]}, "structures": {"about": "Positions in Å of the reacting groups and the atoms that hold them, with the vacuum along +z. The minima and saddles are r²SCAN+rVV10's. The slab is periodic in its plane, so two bonded atoms may be printed a cell apart.", "the path's start": "Si33 0.05 5.40 12.52; Si36 2.81 2.68 12.28; Ge41 4.09 6.97 13.73; Ge48 1.58 3.99 13.84; Si49 2.96 5.50 15.21; Si56 0.58 2.14 15.00; Cl73 1.49 5.93 16.54; Cl81 4.61 5.46 16.52; Cl83 -1.42 6.74 20.05; Cl84 -0.38 5.14 19.49", "the saddle": "Si33 0.02 5.42 12.54; Si36 2.78 2.76 12.44; Ge41 4.24 6.88 13.55; Ge48 1.48 4.12 14.07; Si49 3.04 5.81 15.24; Si56 0.52 2.08 15.03; Cl73 2.30 7.59 15.96; Cl81 4.47 5.51 16.73; Cl83 0.40 5.32 18.95; Cl84 0.94 4.94 17.02", "the path's end": "Si33 -0.13 5.44 12.24; Si36 2.82 2.78 12.28; Ge41 4.22 6.78 14.15; Ge48 1.14 3.96 13.55; Si49 3.52 6.24 16.52; Si56 0.44 2.15 14.92; Cl73 3.12 8.24 16.81; Cl81 5.34 5.73 17.37; Cl83 2.27 5.43 17.97; Cl84 1.26 5.66 15.04"}, "notes_on_the_results": {"doubts": ["The layer is crowded, with a Cl of the reacting atom 2.94 Å from another atom's, and the energies include that strain or its relief."]}, "run_times": ["r²SCAN+rVV10 relaxation, with the learned potential PET-MAD choosing the steps, 10 runs (80 to 84 atoms): 26 to 127 s each on 16 vCPUs (AMD EPYC, Intel Xeon, Intel Xeon Platinum 8259CL).", "r²SCAN+rVV10 single point, with a search for lower electronic states, 13 runs (80 to 84 atoms): 52 to 166 s each on 16 vCPUs (AMD EPYC, Intel Xeon).", "search for the lowest product with the learned potential PET-MAD and D3(BJ), 2 runs (82 to 84 atoms): 159 to 163 s each on 16 vCPUs (Intel Xeon).", "r²SCAN+rVV10 relaxation of a molecule in the DFT code, with the learned potential PET-MAD choosing the steps (2 atoms): 10 s on 8 vCPUs (AMD EPYC).", "r²SCAN+rVV10 single point of a molecule in the DFT code, with a search for lower electronic states (2 atoms): 13 s on 8 vCPUs (AMD EPYC).", "relaxations with the learned potential PET-MAD and D3(BJ) (82 atoms): 121 s on 8 vCPUs (AMD EPYC).", "search for the step's paths with the learned potential PET-MAD and D3(BJ) (84 atoms): 3,329 s on 16 vCPUs (AMD EPYC).", "starts for a second search with the learned potential PET-MAD and D3(BJ) (84 atoms): 152 s on 8 vCPUs (Intel Xeon).", "searches for saddles and their ends with a learned potential, and not DFT (84 atoms): 177 s on one shared H100.", "r²SCAN+rVV10 search for saddles and their ends in the DFT code, with the learned potential PET-MAD choosing the steps (84 atoms): 486 s on 16 vCPUs (AMD EPYC).", "first guesses at the step's saddles with the learned potential PET-MAD and D3(BJ) (84 atoms): 288 s on 16 vCPUs (AMD EPYC).", "relaxations with a learned potential, and not DFT (84 atoms): 68 s on one shared H100.", "checks of the proposed structures with the learned potential PET-MAD and D3(BJ) (84 atoms): 16 s on 8 vCPUs (AMD EPYC).", "rev-vdW-DF2 single point of a molecule in the DFT code, with a search for lower electronic states (2 atoms): 9 s on 8 vCPUs (AMD EPYC).", "RPBE single point of a molecule in the DFT code, with a search for lower electronic states (2 atoms): 5 s on 8 vCPUs (AMD EPYC).", "HSE06-D3(BJ) single point of a molecule in the DFT code, with a search for lower electronic states (2 atoms): 9 s on 8 vCPUs (AMD EPYC).", "ωB97M-V single point of a molecule in the DFT code, with a search for lower electronic states (2 atoms): 19 s on 8 vCPUs (AMD EPYC).", "rev-vdW-DF2 single point, with a search for lower electronic states (82 atoms): 55 s on 16 vCPUs (AMD EPYC).", "RPBE single point, with a search for lower electronic states (82 atoms): 52 s on 16 vCPUs (AMD EPYC).", "HSE06-D3(BJ) single point, with a search for lower electronic states (82 atoms): 13 s on one H200.", "ωB97M-V single point, with a search for lower electronic states (82 atoms): 33 s on one H200.", "rev-vdW-DF2 single points on 3 structures in the DFT code, with a search for lower electronic states (84 atoms): 176 s on 16 vCPUs (AMD EPYC).", "RPBE single points on 3 structures in the DFT code, with a search for lower electronic states (84 atoms): 129 s on 16 vCPUs (AMD EPYC).", "HSE06-D3(BJ) single points on 3 structures in the DFT code, with a search for lower electronic states (84 atoms): 39 s on one H200.", "ωB97M-V single points on 3 structures in the DFT code, with a search for lower electronic states (84 atoms): 98 s on one H200.", "r²SCAN+rVV10 force constants by finite differences in the DFT code, 4 runs (82 to 84 atoms): 415 to 782 s each on 16 vCPUs (AMD EPYC, Intel Xeon).", "r²SCAN+rVV10 force constants by finite differences in the DFT code (2 atoms): 23 s on 8 vCPUs (AMD EPYC).", "single points of a molecule or a capped cluster in HSE06-D3(BJ), ωB97M-V, r²SCAN+rVV10, in a triple-zeta basis, in the DFT code, 5 runs (2 to 22 atoms): 3 to 43 s each on 8 vCPUs (AMD EPYC).", "CCSD(T) of a molecule or a capped cluster in a triple-zeta basis, with MP2 in a quadruple-zeta one, in the DFT code, 4 runs (20 to 22 atoms): 45 to 98 s each on 32 vCPUs (AMD EPYC).", "CCSD(T) of a molecule or a capped cluster in a triple-zeta basis, with MP2 in a quadruple-zeta one, in the DFT code (2 atoms): 4 s on 8 vCPUs (AMD EPYC)."]}